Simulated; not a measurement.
{"material": "amorphous Si₀.₉Zr₀.₁O₁.₂₂N₀.₅₂ on GaN", "family": "amorphous insulators on GaN and silicon carbide", "design": {"channel": "GaN", "host": "Si", "guest": "Zr", "share": 0.1, "nitrogen": 0.3}, "what": "one cell of amorphous Si₀.₉Zr₀.₁O₁.₂₂N₀.₅₂", "formula": "Zr4N22O51Si38", "method": "Quenched from the melt with the learned potential PET-MAD, which also gave the vibrations, and relaxed with its cell in r²SCAN (our DFT code). The gap with vibrations is from one snapshot, so its difference from the gap at rest is noisy. A gap is at Γ. It passes over one filled level for every 20 anions, and up to as many empty ones that are spread over fewer than ten atoms. The optical permittivity is from r²SCAN in VASP.", "check_against_measurements": {"summary": "Barriers for holes were compared with 18 photoemission values from three groups, mostly of simple oxides on GaN. A change of insulator within one group's values was 0.63 eV off, against 1.03 eV for predicting no change, but among the metal oxides alone it was hardly better than predicting no change. Barriers for electrons failed the same check (1.6 eV off, no better than no change), and oxynitrides, the interface's own dipole and the other properties are unchecked.", "properties": {"barrier for holes": {"bar": "missed, with an error in a change of 0.63 eV, where 0.5 was allowed and predicting no change gives 1.03", "least_change_taken_as_resolved": "0.65 eV"}}, "failed": {"barrier for electrons": "an error in a change of 1.63 eV, against a bar of 0.50 and 1.60 for predicting no change"}}, "known_limit": "Against 12 measured cases on GaN and SiC, ten of this method's conduction edges were within about 0.8 eV, as often high as low. MgO's was about 3 eV too low, and that of an oxide of Al and Ti 1.5 eV too high. So a change in the barrier for electrons between insulators was no better than predicting none.", "caveats": ["By our own rule, a cell is partly crystallised if its cations' strongest Bragg peak is over half a perfect crystal's. Glassy ones have 0.15 to 0.4 of it, and some lie between.", "The hybrid's gaps of these glasses can miss those of real films by about 2 eV either way. Silica's is 9.9 eV against a measured 8.9 (Afanas'ev and Stesmans, 2000), and MgO's barriers on GaN are 2.3 eV for holes and 0.1 for electrons, against a measured 1.2 and 2.8 (Supardan and colleagues, 2019)."], "quench_ps": 13.8, "partly_crystallised": false, "density_g_cm3": 2.66, "optical_permittivity_zz": 2.744, "gap_ev": {"r2scan": 4.208, "hse06": 5.212, "dielectric_dependent_pbe0": 7.027, "dielectric_dependent_pbe0_with_vibrations": 7.08}, "cations": {"Si": {"anions_around": 4.0, "median_bond_angstrom": 1.648}, "Zr": {"anions_around": 5.25, "median_bond_angstrom": 2.14}}, "largest_force_left_ev_angstrom": 0.065, "structure_from_learned_potential": {"lattice_angstrom": [[11.693, 0.0, 0.0], [0.0, 11.693, 0.0], [0.0, 0.0, 11.693]], "sites_fractional": [["Si", 0.5973, 0.5148, 0.6465], ["Si", 0.5194, 0.9216, 0.2065], ["Si", 0.98, 0.464, 0.9658], ["Si", 0.9134, 0.15, 0.5335], ["Si", 0.9501, 0.7916, 0.601], ["O", 0.3825, 0.1093, 0.106], ["O", 0.9113, 0.277, 0.593], ["N", 0.1709, 0.0279, 0.7777], ["Si", 0.1838, 0.5663, 0.058], ["O", 0.1986, 0.8343, 0.8915], ["O", 0.4186, 0.6215, 0.2034], ["N", 0.3608, 0.2014, 0.3292], ["Si", 0.5846, 0.3599, 0.2134], ["O", 0.8368, 0.7845, 0.9712], ["O", 0.342, 0.144, 0.8878], ["O", 0.9705, 0.1606, 0.4061], ["O", 0.6214, 0.9785, 0.6445], ["O", 0.3079, 0.4167, 0.256], ["O", 0.2261, 0.5821, 0.4272], ["Si", 0.0879, 0.9818, 0.6646], ["O", 0.1841, 0.6203, 0.9288], ["Si", 0.645, 0.527, 0.891], ["Si", 0.8394, 0.6104, 0.2946], ["Si", 0.666, 0.2071, 0.5282], ["O", 0.6021, 0.0808, 0.8336], ["O", 0.1657, 0.0611, 0.3633], ["Zr", 0.7255, 0.7038, 0.5494], ["N", 0.0034, 0.9645, 0.9624], ["O", 0.8372, 0.9157, 0.3131], ["Si", 0.1915, 0.4757, 0.5127], ["O", 0.0541, 0.4978, 0.5326], ["Si", 0.4993, 0.7111, 0.7869], ["Si", 0.727, 0.3283, 0.0254], ["O", 0.1699, 0.9507, 0.56], ["O", 0.4937, 0.4209, 0.1312], ["N", 0.2373, 0.3464, 0.4605], ["N", 0.7726, 0.099, 0.5268], ["Si", 0.8601, 0.0124, 0.2172], ["N", 0.1328, 0.2589, 0.2464], ["Si", 0.3441, 0.7247, 0.142], ["O", 0.7079, 0.3744, 0.1527], ["Si", 0.7261, 0.1122, 0.8852], ["N", 0.8233, 0.8597, 0.5892], ["Si", 0.2762, 0.7206, 0.8972], ["Si", 0.2569, 0.3068, 0.3247], ["N", 0.8311, 0.2106, 0.8339], ["O", 0.0222, 0.8631, 0.6997], ["O", 0.4956, 0.425, 0.6509], ["N", 0.0467, 0.7484, 0.4941], ["Si", 0.1197, 0.3036, 0.1018], ["Si", 0.9851, 0.6141, 0.4987], ["O", 0.8247, 0.958, 0.0969], ["O", 0.6216, 0.8413, 0.2482], ["N", 0.5641, 0.2166, 0.2032], ["O", 0.3054, 0.4985, 0.0537], ["O", 0.8642, 0.362, 0.0066], ["Si", 0.8662, 0.9167, 0.9716], ["Zr", 0.3608, 0.3325, 0.5978], ["O", 0.5834, 0.0063, 0.1144], ["O", 0.6816, 0.2708, 0.6547], ["N", 0.1874, 0.0385, 0.0228], ["O", 0.3558, 0.0149, 0.4779], ["O", 0.562, 0.6539, 0.6605], ["N", 0.0864, 0.4453, 0.0662], ["N", 0.5259, 0.1834, 0.5048], ["Zr", 0.152, 0.708, 0.349], ["O", 0.6942, 0.4985, 0.7572], ["O", 0.2405, 0.849, 0.3685], ["Si", 0.6582, 0.1231, 0.1402], ["Si", 0.0661, 0.1385, 0.3074], ["Si", 0.4353, 0.1127, 0.4261], ["N", 0.682, 0.5176, 0.5312], ["O", 0.971, 0.6041, 0.3514], ["N", 0.5543, 0.8355, 0.8121], ["O", 0.3039, 0.1977, 0.677], ["O", 0.2425, 0.2691, 0.0456], ["O", 0.992, 0.3711, 0.8535], ["Si", 0.4387, 0.1514, 0.2207], ["Si", 0.839, 0.654, 0.017], ["Si", 0.7283, 0.9629, 0.5606], ["Si", 0.0481, 0.066, 0.0611], ["O", 0.7146, 0.5991, 0.9835], ["N", 0.8862, 0.6497, 0.6004], ["O", 0.66, 0.889, 0.4559], ["O", 0.262, 0.4674, 0.6323], ["O", 0.9931, 0.0718, 0.6163], ["N", 0.7605, 0.7046, 0.3729], ["N", 0.9394, 0.5907, 0.9436], ["O", 0.3633, 0.7333, 0.0055], ["O", 0.793, 0.4846, 0.3294], ["O", 0.7607, 0.1086, 0.2337], ["N", 0.0225, 0.2097, 0.0262], ["Si", 0.9346, 0.2605, 0.9228], ["Si", 0.1417, 0.9571, 0.9057], ["Si", 0.724, 0.8391, 0.341], ["Si", 0.5467, 0.967, 0.7625], ["N", 0.2006, 0.6751, 0.1652], ["O", 0.6467, 0.3934, 0.9339], ["O", 0.5293, 0.5953, 0.8663], ["O", 0.5784, 0.4229, 0.3355], ["N", 0.9986, 0.0584, 0.2017], ["N", 0.7085, 0.1823, 0.0166], ["O", 0.3573, 0.703, 0.786], ["Si", 0.2874, 0.1421, 0.0122], ["Si", 0.2313, 0.9664, 0.44], ["O", 0.79, 0.9894, 0.8836], ["O", 0.4133, 0.0055, 0.7336], ["Si", 0.382, 0.4916, 0.1665], ["Zr", 0.8159, 0.3429, 0.7104], ["Si", 0.6948, 0.4349, 0.4146], ["Si", 0.3088, 0.0901, 0.7635], ["O", 0.4063, 0.8467, 0.1836], ["O", 0.8457, 0.6443, 0.1601], ["O", 0.4792, 0.0305, 0.2976], ["O", 0.7235, 0.3016, 0.4413]]}, "structure_after_r2scan": {"lattice_angstrom": [[11.694, -0.15, 0.011], [-0.15, 11.535, -0.191], [0.011, -0.191, 11.836]], "sites_fractional": [["Si", 0.5995, 0.5135, 0.6479], ["Si", 0.5217, 0.9227, 0.2071], ["Si", 0.9822, 0.4596, 0.9678], ["Si", 0.9126, 0.1523, 0.5348], ["Si", 0.9463, 0.7938, 0.5969], ["O", 0.3856, 0.11, 0.1026], ["O", 0.9119, 0.2807, 0.5993], ["N", 0.1677, 0.0294, 0.78], ["Si", 0.1852, 0.5645, 0.061], ["O", 0.1984, 0.8309, 0.8848], ["O", 0.4214, 0.627, 0.1996], ["N", 0.3644, 0.2058, 0.3247], ["Si", 0.5876, 0.3652, 0.2074], ["O", 0.834, 0.778, 0.9776], ["O", 0.3411, 0.1481, 0.8894], ["O", 0.9668, 0.164, 0.4076], ["O", 0.6152, 0.9714, 0.6426], ["O", 0.3099, 0.4214, 0.2556], ["O", 0.2293, 0.5892, 0.4307], ["Si", 0.0857, 0.9863, 0.6645], ["O", 0.1821, 0.616, 0.9336], ["Si", 0.6464, 0.5227, 0.8885], ["Si", 0.8414, 0.6064, 0.2931], ["Si", 0.6659, 0.2092, 0.5298], ["O", 0.6043, 0.0805, 0.8307], ["O", 0.1621, 0.0702, 0.3701], ["Zr", 0.7217, 0.7048, 0.543], ["N", 0.0022, 0.958, 0.9623], ["O", 0.8352, 0.9169, 0.3093], ["Si", 0.1931, 0.4813, 0.512], ["O", 0.0549, 0.5, 0.529], ["Si", 0.4984, 0.707, 0.7904], ["Si", 0.729, 0.3273, 0.0211], ["O", 0.1704, 0.9576, 0.5617], ["O", 0.4941, 0.4217, 0.1289], ["N", 0.2405, 0.3509, 0.4593], ["N", 0.7706, 0.1, 0.5286], ["Si", 0.8596, 0.0143, 0.2163], ["N", 0.1326, 0.2617, 0.2488], ["Si", 0.3434, 0.7271, 0.1425], ["O", 0.7087, 0.3847, 0.1439], ["Si", 0.7285, 0.1049, 0.8851], ["N", 0.8204, 0.8617, 0.589], ["Si", 0.2746, 0.7174, 0.8989], ["Si", 0.2602, 0.3104, 0.3238], ["N", 0.8352, 0.2004, 0.8337], ["O", 0.0185, 0.866, 0.6975], ["O", 0.4961, 0.422, 0.6557], ["N", 0.0454, 0.7512, 0.4929], ["Si", 0.1188, 0.3028, 0.1061], ["Si", 0.9838, 0.6134, 0.496], ["O", 0.8232, 0.9622, 0.0945], ["O", 0.6202, 0.8403, 0.2473], ["N", 0.5693, 0.2196, 0.1987], ["O", 0.3067, 0.4981, 0.0536], ["O", 0.8683, 0.3576, 0.0066], ["Si", 0.8633, 0.9118, 0.972], ["Zr", 0.3547, 0.3362, 0.6029], ["O", 0.5857, 0.004, 0.1146], ["O", 0.6844, 0.2736, 0.657], ["N", 0.1871, 0.0367, 0.021], ["O", 0.3537, 0.0232, 0.4735], ["O", 0.5624, 0.6522, 0.6656], ["N", 0.0859, 0.4444, 0.0694], ["N", 0.5261, 0.1872, 0.5053], ["Zr", 0.1506, 0.7085, 0.3502], ["O", 0.6976, 0.4995, 0.7556], ["O", 0.234, 0.8562, 0.3662], ["Si", 0.6629, 0.1236, 0.1392], ["Si", 0.064, 0.1425, 0.3104], ["Si", 0.4363, 0.1187, 0.421], ["N", 0.6753, 0.5195, 0.5288], ["O", 0.973, 0.6027, 0.349], ["N", 0.5479, 0.8373, 0.8168], ["O", 0.2995, 0.1984, 0.6799], ["O", 0.2426, 0.2689, 0.0527], ["O", 0.9986, 0.3626, 0.8575], ["Si", 0.4423, 0.1543, 0.217], ["Si", 0.8398, 0.6468, 0.0195], ["Si", 0.7246, 0.9629, 0.5616], ["Si", 0.0489, 0.0616, 0.063], ["O", 0.7136, 0.5911, 0.9879], ["N", 0.8812, 0.6502, 0.5925], ["O", 0.66, 0.8851, 0.4539], ["O", 0.2591, 0.474, 0.6328], ["O", 0.9926, 0.0747, 0.6141], ["N", 0.7602, 0.7023, 0.3681], ["N", 0.9374, 0.5841, 0.9417], ["O", 0.3593, 0.7387, 0.0074], ["O", 0.7967, 0.4799, 0.332], ["O", 0.7633, 0.1131, 0.2339], ["N", 0.0223, 0.2048, 0.0291], ["Si", 0.9382, 0.2513, 0.9242], ["Si", 0.1397, 0.9535, 0.9032], ["Si", 0.7229, 0.8367, 0.3379], ["Si", 0.542, 0.9655, 0.7614], ["N", 0.2022, 0.6747, 0.1677], ["O", 0.6541, 0.3854, 0.9236], ["O", 0.5321, 0.5918, 0.8674], ["O", 0.5818, 0.425, 0.3315], ["N", 0.0002, 0.0571, 0.2031], ["N", 0.7129, 0.179, 0.0161], ["O", 0.3568, 0.691, 0.7913], ["Si", 0.2886, 0.1426, 0.0134], ["Si", 0.2269, 0.9746, 0.4411], ["O", 0.7858, 0.9786, 0.8845], ["O", 0.4102, 0.0067, 0.7333], ["Si", 0.3836, 0.4933, 0.1647], ["Zr", 0.8195, 0.3404, 0.7215], ["Si", 0.695, 0.4333, 0.4142], ["Si", 0.3071, 0.0921, 0.7654], ["O", 0.4042, 0.8513, 0.1873], ["O", 0.85, 0.6366, 0.1602], ["O", 0.4834, 0.0359, 0.296], ["O", 0.7241, 0.3016, 0.4429]]}, "run_times": ["r²SCAN and HSE06 on the channel's crystal in our DFT code (4 atoms): 11 s on 16 vCPUs (Intel Xeon).", "melt, quench and vibrations of the glass with PET-MAD, 6 runs (115 atoms): 2,120 to 2,953 s each on 4 vCPUs (AMD EPYC).", "r²SCAN relaxation of the glass in our DFT code, 5 runs (115 atoms): 186 to 619 s each on 16 vCPUs (Intel Xeon).", "levels of the glass in our DFT code, once with HSE06 and twice with dielectric-dependent PBE0, 5 runs (115 atoms): 243 to 343 s each on 16 vCPUs (Intel Xeon).", "r²SCAN relaxation of the glass in our DFT code, with no result: 742 s on 16 vCPUs (Intel Xeon).", "melt and quench of the insulator on the channel with PET-MAD, 10 runs (302 atoms): 1,487 to 3,063 s each on 16 vCPUs (AMD EPYC).", "r²SCAN relaxation of the stack in our DFT code, 10 runs (392 atoms): 412 to 1,457 s each on 16 vCPUs (Intel Xeon)."]}